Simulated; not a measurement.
{"material": "amorphous SiO₂/largely crystalline HfO₂ with an oxide layer of 75% Po and 25% In", "family": "dipole layers between amorphous silica and largely crystalline hafnia", "design": {"dopant": "Po", "codopant": "In", "share": 25}, "added_cations_1e14_per_cm2": {"In": 1.81, "Po": 5.44}, "method": "Learned potentials made this structure. NEP89 quenched the two films, and PET-MAD relaxed them, and then, with every mass set to 25 u, melted the middle of the stack at 5000 K, held it at 3200 K for 4.5 ps, cooled it to 1400 K in 9 ps and then to 100 K, and relaxed it. r²SCAN at 500 eV (PAW, Γ point, dipole correction) then relaxed it for up to 12 steps, towards 0.12 eV/Å. Atoms tagged 0 stayed where the potentials put them, and those tagged 2 moved as one body. The undoped stacks' and crystalline oxides' values were calculated beforehand in the DFT code, with the same PAW files. A threshold shift is the vacuum step of a blank, which is the same stack with a layer of HfO₂, less this stack's.", "check_against_measurements": "This method missed its check: for six elements, differences between mean shifts were 0.32 V off, where 0.25 was allowed and predicting no change gives 0.44. That supports a large change's direction, and not its size. The other quantities are unchecked. No measured shift was compared for In. No measured shift was compared for Po.", "limits": "There is no silicon channel, gate metal or fixed charge, and the layer was put at the interface by hand. The potentials have no explicit long-range electrostatics. PET-MAD's energies favour large dipoles more than r²SCAN's do, so it probably exaggerates differences between layers. The slab's free faces can set its gap. The melt's height is fixed by an assumed volume for each oxide, which the added thickness mostly repeats.", "note": "This is one small glass. Its step scatters from glass to glass by 0.6 to 1.2 V, depending on the layer, so only the mean of many is a prediction. A state's shares are as the DFT code divides it among the atoms, and another division would give other shares.", "zero_of_the_shifts": "The blank only adds HfO₂ to HfO₂, which should shift nothing, yet its vacuum step lies 0.26 ± 0.05 V from that of the stack with no layer, for an unknown cause. So the zero of these shifts is unsure by about that much, and those from the blank were mostly more negative than the measured ones.", "threshold_shift_of_all_cells_V": {"mean": -0.716, "standard_error": 0.068, "cells": 125, "mean_from_the_stack_with_no_layer": -0.455}, "r2SCAN": {"vacuum_step_hafnia_less_silica_eV": -1.838, "slab_gap_eV": 1.104, "highest_filled_state_shares": {"Si": 0.06, "O": 0.94, "Hf": 0.0, "Po": 0.0, "In": 0.0}, "lowest_empty_state_shares": {"Si": 0.04, "O": 0.45, "Hf": 0.0, "Po": 0.51, "In": 0.0}, "threshold_shift_V": -0.137, "largest_force_left_eV_per_angstrom": 0.111, "dopants": {"In": {"effective_coordination_number": 5.04, "oxygen_bond_angstrom": 2.132, "share_of_its_oxygens_on_Si": 0.4, "share_of_its_oxygens_on_Hf": 0.5}, "Po": {"effective_coordination_number": 4.05, "oxygen_bond_angstrom": 2.112, "share_of_its_oxygens_on_Si": 0.38, "share_of_its_oxygens_on_Hf": 0.52}}, "Si_O_Si_bridges": 40, "oxygens_on_one_Si": 16, "O_O_bonds": 0}, "structure_from_the_learned_potentials": {"cell_angstrom": [10.5, 10.5, 30.0], "elements": "Si Si O O O Si O Si Si O O Si O O Si O O O O O O Si O O Si Si Si Si O O O Si O O O O Si O Si O O O O O Si O O O Si O O Si O Si O O Si O O O Si O Si O O O O O Si O Si O O O O Hf O Hf O Hf O O Hf O Hf Hf O O Hf O O O Hf O Hf O Hf O O O Hf O Hf O Hf Hf O Hf O O O O O O O O O O O O Hf O O O O Hf Hf O O Hf O O O Hf Hf Hf O Hf O O Hf O O O O O O O O O Po O O O Po O Po Po In O O O Po O O Po In", "tags": "01101100010001111011011010111101100111011111110010010011101000001100010021211111222212222112121221111122111221211121212122121212122221222111221111111111111111111111111", "positions_angstrom": [[5.265, 9.789, 6.491], [7.315, 5.922, 9.516], [3.237, 1.566, 14.493], [4.364, 3.748, 6.895], [8.398, 5.238, 10.586], [0.269, 6.447, 15.339], [2.082, 4.79, 7.546], [4.171, 7.804, 8.504], [0.012, 1.104, 7.218], [8.355, 7.184, 12.398], [4.382, 6.175, 8.223], [0.307, 8.926, 6.226], [2.952, 1.602, 7.701], [1.061, 3.052, 13.877], [0.748, 10.066, 12.254], [1.159, 1.252, 15.93], [7.162, 1.389, 18.449], [5.263, 8.869, 7.868], [0.024, 4.084, 11.737], [0.968, 0.328, 13.652], [6.665, 4.502, 9.016], [7.099, 7.716, 13.276], [1.784, 2.913, 9.449], [0.81, 10.486, 6.329], [1.662, 1.621, 14.367], [8.231, 9.89, 6.463], [9.57, 7.678, 11.467], [6.414, 3.71, 15.508], [0.007, 0.701, 11.295], [2.134, 9.395, 11.782], [0.596, 0.721, 8.716], [5.421, 10.082, 12.958], [9.167, 8.505, 17.165], [3.448, 6.298, 5.855], [4.139, 8.991, 5.565], [6.772, 5.194, 15.99], [3.385, 9.64, 10.778], [7.896, 2.14, 9.643], [2.056, 1.378, 9.034], [0.073, 6.522, 10.93], [9.174, 8.461, 10.066], [10.218, 8.844, 12.394], [6.288, 6.997, 10.005], [5.815, 1.122, 13.291], [9.99, 5.022, 10.523], [2.443, 4.963, 12.361], [1.498, 8.148, 5.435], [10.365, 4.466, 9.022], [1.041, 4.449, 12.966], [6.758, 9.815, 5.804], [2.825, 8.132, 7.646], [6.487, 3.062, 9.718], [8.307, 6.558, 8.315], [2.994, 7.885, 6.038], [3.704, 8.273, 9.994], [2.914, 0.428, 9.954], [6.564, 2.451, 12.74], [8.932, 0.849, 6.854], [9.381, 6.012, 16.022], [9.318, 9.075, 5.537], [3.603, 5.219, 7.116], [0.397, 2.699, 7.107], [4.455, 2.186, 7.502], [5.073, 0.924, 6.665], [6.062, 3.03, 11.306], [7.467, 2.514, 15.973], [5.297, 2.321, 8.901], [10.45, 8.149, 7.644], [1.056, 3.74, 8.216], [3.51, 7.178, 15.256], [9.045, 8.014, 8.474], [8.076, 9.159, 7.896], [2.183, 5.549, 24.505], [0.416, 8.071, 15.233], [9.178, 5.549, 24.502], [0.264, 9.585, 16.545], [6.825, 9.255, 12.699], [4.101, 5.707, 20.473], [0.536, 4.258, 18.879], [9.249, 8.304, 19.244], [9.172, 2.74, 24.561], [2.177, 0.298, 24.511], [0.43, 1.59, 24.139], [0.434, 0.337, 22.556], [7.673, 6.904, 16.53], [9.185, 9.428, 23.042], [9.183, 0.3, 24.513], [0.429, 3.063, 22.753], [3.931, 6.839, 24.138], [7.652, 6.939, 18.661], [5.764, 1.684, 20.556], [5.68, 7.989, 24.565], [7.543, 5.638, 20.374], [5.676, 0.298, 24.498], [2.215, 8.611, 19.0], [7.438, 0.332, 22.555], [2.181, 4.176, 23.034], [9.161, 4.413, 20.982], [3.598, 7.167, 19.226], [2.156, 1.753, 20.746], [7.516, 0.485, 20.428], [5.044, 3.379, 16.355], [9.176, 4.174, 23.036], [7.416, 5.585, 22.555], [0.247, 5.528, 20.413], [3.962, 0.531, 20.395], [5.708, 4.382, 20.855], [5.674, 4.179, 23.038], [2.183, 2.741, 24.562], [5.151, 0.332, 16.509], [2.181, 7.991, 24.563], [3.721, 1.769, 18.713], [2.184, 9.654, 20.779], [5.653, 9.68, 20.927], [7.435, 8.309, 22.753], [9.449, 0.788, 16.757], [5.676, 5.547, 24.516], [9.272, 9.614, 20.896], [3.918, 0.33, 22.55], [2.257, 3.368, 17.029], [5.681, 9.42, 23.034], [5.673, 2.739, 24.562], [3.875, 4.462, 18.945], [3.932, 8.305, 22.745], [0.332, 9.716, 18.756], [3.926, 1.59, 24.131], [2.274, 3.198, 19.304], [3.928, 3.053, 22.737], [0.727, 7.217, 19.316], [7.43, 6.838, 24.139], [0.434, 8.309, 22.743], [0.435, 5.586, 22.55], [7.423, 3.059, 22.743], [0.358, 0.629, 20.385], [0.433, 6.843, 24.133], [2.182, 9.427, 23.036], [3.935, 5.582, 22.554], [5.71, 8.349, 19.162], [2.187, 4.685, 20.882], [8.125, 1.896, 12.491], [7.426, 1.592, 24.134], [9.186, 7.989, 24.565], [9.163, 1.59, 20.408], [0.857, 1.739, 18.598], [6.439, 3.576, 13.878], [7.457, 9.461, 19.075], [7.536, 4.269, 18.895], [5.728, 7.955, 17.164], [2.249, 9.181, 17.028], [5.814, 6.871, 20.527], [5.881, 3.119, 18.962], [3.863, 4.823, 14.496], [4.715, 10.127, 11.511], [5.871, 6.643, 13.147], [0.098, 2.767, 17.054], [0.453, 5.656, 13.914], [3.796, 6.472, 13.252], [7.334, 0.564, 16.609], [4.263, 8.986, 16.033], [4.53, 9.29, 14.004], [9.151, 6.87, 20.671], [1.406, 5.814, 16.349], [8.48, 0.637, 10.934], [7.446, 7.916, 14.837], [4.094, 9.635, 18.936], [3.392, 5.359, 16.428], [3.681, 1.781, 16.504]]}, "structure_after_r2SCAN": {"cell_angstrom": [10.5, 10.5, 30.0], "elements": "Si Si O O O Si O Si Si O O Si O O Si O O O O O O Si O O Si Si Si Si O O O Si O O O O Si O Si O O O O O Si O O O Si O O Si O Si O O Si O O O Si O Si O O O O O Si O Si O O O O Hf O Hf O Hf O O Hf O Hf Hf O O Hf O O O Hf O Hf O Hf O O O Hf O Hf O Hf Hf O Hf O O O O O O O O O O O O Hf O O O O Hf Hf O O Hf O O O Hf Hf Hf O Hf O O Hf O O O O O O O O O Po O O O Po O Po Po In O O O Po O O Po In", "tags": "01101100010001111011011010111101100111011111110010010011101000001100010021211111222212222112121221111122111221211121212122121212122221222111221111111111111111111111111", "positions_angstrom": [[5.265, 9.789, 6.491], [7.347, 5.907, 9.547], [3.506, 1.557, 14.272], [4.364, 3.748, 6.895], [8.458, 5.177, 10.587], [0.641, 6.459, 15.227], [2.082, 4.79, 7.546], [4.171, 7.804, 8.504], [0.012, 1.104, 7.218], [8.448, 7.129, 12.366], [4.382, 6.175, 8.223], [0.307, 8.926, 6.226], [2.952, 1.602, 7.701], [1.322, 3.076, 13.82], [0.792, 10.078, 12.206], [1.563, 1.232, 15.844], [7.576, 1.316, 18.306], [5.263, 8.869, 7.868], [0.204, 4.137, 11.726], [1.1, 0.382, 13.568], [6.665, 4.502, 9.016], [7.152, 7.659, 13.175], [1.783, 2.911, 9.45], [0.81, 10.486, 6.329], [1.927, 1.619, 14.239], [8.231, 9.89, 6.463], [9.629, 7.692, 11.441], [6.75, 3.674, 15.432], [0.042, 0.699, 11.25], [2.159, 9.352, 11.753], [0.596, 0.721, 8.716], [5.501, 10.056, 12.894], [9.523, 8.464, 17.021], [3.448, 6.298, 5.855], [4.139, 8.991, 5.565], [7.091, 5.168, 15.895], [3.411, 9.646, 10.766], [7.935, 2.112, 9.558], [2.056, 1.378, 9.034], [0.13, 6.542, 10.894], [9.212, 8.478, 10.056], [10.239, 8.875, 12.383], [6.374, 6.972, 10.122], [5.998, 1.056, 13.262], [10.053, 5.03, 10.527], [2.767, 4.845, 12.165], [1.498, 8.148, 5.435], [10.365, 4.466, 9.022], [1.36, 4.434, 12.845], [6.758, 9.815, 5.804], [2.825, 8.132, 7.646], [6.528, 3.042, 9.675], [8.307, 6.558, 8.315], [2.994, 7.885, 6.038], [3.743, 8.272, 10.002], [2.909, 0.433, 9.961], [6.706, 2.393, 12.681], [8.932, 0.849, 6.854], [9.693, 6.014, 15.758], [9.318, 9.075, 5.537], [3.603, 5.219, 7.116], [0.397, 2.699, 7.107], [4.455, 2.186, 7.502], [5.073, 0.924, 6.665], [6.146, 2.954, 11.273], [7.854, 2.508, 15.869], [5.297, 2.321, 8.901], [10.45, 8.149, 7.644], [1.056, 3.74, 8.216], [3.844, 7.117, 15.259], [9.045, 8.014, 8.474], [8.076, 9.159, 7.896], [2.613, 5.44, 24.377], [0.831, 8.075, 15.132], [9.609, 5.44, 24.374], [0.647, 9.578, 16.456], [6.859, 9.178, 12.572], [4.524, 5.6, 20.362], [0.952, 4.178, 18.743], [9.65, 8.212, 19.114], [9.602, 2.63, 24.433], [2.608, 0.189, 24.383], [0.86, 1.481, 24.011], [0.864, 0.228, 22.428], [8.003, 6.892, 16.389], [9.616, 9.319, 22.914], [9.614, 0.191, 24.385], [0.859, 2.954, 22.625], [4.361, 6.73, 24.01], [8.041, 6.861, 18.525], [6.159, 1.585, 20.421], [6.111, 7.88, 24.437], [7.953, 5.512, 20.228], [6.106, 0.189, 24.37], [2.623, 8.524, 18.886], [7.869, 0.222, 22.427], [2.612, 4.067, 22.906], [9.587, 4.315, 20.838], [3.974, 7.047, 19.115], [2.576, 1.658, 20.628], [7.918, 0.412, 20.31], [5.406, 3.31, 16.3], [9.606, 4.065, 22.908], [7.847, 5.476, 22.427], [0.66, 5.445, 20.297], [4.384, 0.436, 20.27], [6.12, 4.271, 20.733], [6.104, 4.069, 22.91], [2.613, 2.632, 24.434], [5.53, 0.315, 16.331], [2.611, 7.882, 24.436], [4.122, 1.678, 18.57], [2.596, 9.555, 20.652], [6.072, 9.574, 20.802], [7.866, 8.2, 22.625], [9.822, 0.744, 16.582], [6.106, 5.438, 24.388], [9.703, 9.513, 20.763], [4.349, 0.22, 22.422], [2.62, 3.306, 16.92], [6.112, 9.311, 22.906], [6.104, 2.63, 24.434], [4.322, 4.339, 18.831], [4.362, 8.196, 22.617], [0.722, 9.632, 18.622], [4.356, 1.48, 24.003], [2.688, 3.087, 19.189], [4.358, 2.944, 22.609], [1.133, 7.141, 19.205], [7.86, 6.729, 24.012], [0.864, 8.2, 22.615], [0.866, 5.477, 22.422], [7.854, 2.95, 22.615], [0.758, 0.528, 20.277], [0.864, 6.733, 24.005], [2.613, 9.318, 22.908], [4.365, 5.473, 22.426], [6.147, 8.259, 19.083], [2.61, 4.577, 20.749], [8.25, 1.829, 12.391], [7.857, 1.483, 24.006], [9.616, 7.88, 24.437], [9.574, 1.497, 20.298], [1.226, 1.661, 18.49], [6.653, 3.528, 13.814], [7.871, 9.383, 18.972], [7.888, 4.186, 18.729], [6.112, 7.913, 17.08], [2.64, 9.162, 16.943], [6.23, 6.757, 20.407], [6.238, 3.02, 18.806], [3.938, 4.743, 14.454], [4.732, 10.178, 11.488], [5.938, 6.558, 13.097], [0.499, 2.739, 16.983], [0.988, 5.74, 13.791], [3.901, 6.405, 13.219], [7.72, 0.548, 16.458], [4.632, 8.933, 15.981], [4.618, 9.256, 13.942], [9.55, 6.767, 20.523], [1.683, 5.773, 16.317], [8.546, 0.62, 10.818], [7.534, 7.902, 14.731], [4.516, 9.534, 18.819], [3.664, 5.336, 16.376], [4.015, 1.719, 16.295]]}, "run_times": ["melt and quench of 2 cells with the learned potential PET-MAD, 64 runs (167 atoms): 2,156 to 4,934 s each on 4 vCPUs (AMD EPYC, Intel Xeon).", "r²SCAN relaxation, 125 runs (167 atoms): 555 to 2,486 s each on 16 vCPUs (AMD EPYC, Intel Xeon).", "HSE06 single point, 4 runs (167 atoms): 668 to 1,699 s each on 16 vCPUs (AMD EPYC, Intel Xeon)."]}